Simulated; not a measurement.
{"formula": "C6H8Br2O2S", "space_group": "P-1", "property": "Bader charges", "method": {"name": "r²SCAN+rVV10, with Bader's analysis of the density", "program": "our DFT code", "known_error": "In our tests on over 100 crystals, our DFT code's and VASP's mean charges of an element differed by 0.01 e in the median, and by about 0.3 e at most, in perchlorates, where our DFT code's match a calculation with all the electrons."}, "notes": ["Sites are numbered by element in the order of the structure's list, and are given only where an element's atoms differ by 0.05 e or more.", "A Bader charge is not an oxidation state: in a salt it's usually smaller, and in an alloy it also counts how the atoms share the space.", "Our own script averages the atoms' charges, and gives any maximum of the density on a bond between two like atoms of a non-metal or metalloid to those atoms.", "The remaining notes are on the crystal's structure and ground state.", "In a crystal of molecules, the gap in r²SCAN+rVV10 was typically 35 to 45% narrower than by G₀W₀ in our tests."], "values": {"mean_charges_e": {"C": -0.06, "H": 0.11, "O": -1.38, "S": 2.61, "Br": -0.18}, "charges_of_unlike_sites_e": {"C1": -0.18, "C2": 0.01, "C3": -0.03, "C4": -0.17, "C5": 0.02, "C6": -0.02, "C7": -0.17, "C8": 0.02, "C9": -0.02, "C10": -0.17, "C11": -0.02, "C12": 0.02, "H1": 0.12, "H2": 0.12, "H3": 0.11, "H4": 0.09, "H5": 0.08, "H6": 0.12, "H7": 0.13, "H8": 0.1, "H9": 0.12, "H10": 0.08, "H11": 0.12, "H12": 0.11, "H13": 0.11, "H14": 0.13, "H15": 0.1, "H16": 0.11}, "mean_basin_volumes_Å3": {"C": 9.5, "H": 5.8, "O": 19.0, "S": 7.0, "Br": 35.9}}, "structure": {"cell": {"a": 9.296, "b": 9.555, "c": 12.387, "alpha": 70.11, "beta": 73.65, "gamma": 62.06}, "sites": [["C", "2i", 0.0057, 0.2623, 0.2542], ["C", "2i", 0.0204, 0.2562, 0.3733], ["C", "2i", 0.1204, 0.6364, 0.5603], ["C", "2i", 0.1481, 0.7722, 0.0945], ["C", "2i", 0.1684, 0.1546, 0.408], ["C", "2i", 0.2115, 0.1242, 0.5216], ["C", "2i", 0.2979, 0.0718, 0.3188], ["C", "2i", 0.3166, 0.7708, 0.0521], ["C", "2i", 0.3422, 0.8895, 0.9448], ["C", "2i", 0.3697, 0.573, 0.2353], ["C", "2i", 0.3935, 0.3658, 0.9032], ["C", "2i", 0.4312, 0.6646, 0.1219], ["H", "2i", 0.0189, 0.3683, 0.1894], ["H", "2i", 0.0627, 0.8753, 0.1326], ["H", "2i", 0.1001, 0.6467, 0.4753], ["H", "2i", 0.1064, 0.7451, 0.7495], ["H", "2i", 0.095, 0.7658, 0.0288], ["H", "2i", 0.1086, 0.1713, 0.5867], ["H", "2i", 0.1642, 0.5097, 0.6097], ["H", "2i", 0.2898, -0.0033, 0.5547], ["H", "2i", 0.2512, 1.0133, 0.9453], ["H", "2i", 0.3146, 0.4961, 0.8857], ["H", "2i", 0.3404, 0.6313, 0.3056], ["H", "2i", 0.3769, 0.9443, 0.3527], ["H", "2i", 0.3732, 0.1394, 0.2692], ["H", "2i", 0.354, 0.3035, 0.989], ["H", "2i", 0.4515, 0.4439, 0.2608], ["H", "2i", 0.4648, 0.887, 0.9238], ["O", "2i", 0.0533, 0.6119, 0.3066], ["O", "2i", 0.1318, 0.9458, 0.2696], ["O", "2i", 0.2243, 0.4554, 0.1573], ["O", "2i", 0.254, 0.1102, 0.1029], ["S", "2i", 0.1787, 0.082, 0.2232], ["S", "2i", 0.1829, 0.5878, 0.2085], ["Br", "2i", 0.308, 0.8514, 0.8067], ["Br", "2i", 0.3129, 0.6892, 0.5324], ["Br", "2i", 0.342, 0.2886, 0.7939], ["Br", "2i", 0.3546, 0.2375, 0.5033]], "relaxed_in": "r²SCAN+rVV10", "starting_structure": "a measured one from the Crystallography Open Database"}, "ground_state": {"method": "r²SCAN+rVV10", "program": "our DFT code", "energy_above_hull_meV_per_atom": 232, "magnetic_order": "none"}, "notes_on_the_results": {"notes": ["The basins leave out 3% of the cell, where the density is under 0.001 electrons per bohr³."]}, "run_times": {"this_property": ["Our DFT code, r²SCAN+rVV10 single point with Bader charges (76 atoms, 48 k-points): 70 s on 16 vCPUs (Intel Xeon)."]}}